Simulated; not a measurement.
{"series": "Nb on Si's site in different crystals", "what_changes": "the host, in order of its band gap", "about": "These values are gathered from the members' own records, and the series may have further members that aren't given here. A pair of members is compared in the methods that have both. The methods disagree on it if two put it in opposite orders, each by more than any stated margin, and it's otherwise too close to tell if one is within that margin. Signs are counted likewise. A percentage is null where the mean size is within the margin. Agreement between methods doesn't show that they're right.", "quantities": [{"quantity": "the donor level, at which it stops being positive, in eV below the conduction-band bottom", "methods_and_checks": ["Each member is one guest atom in a supercell at one k-point, corrected for the cell's size, and usually by a larger cell in r²SCAN, which in narrow gaps has four. With VASP its structures were searched for in PBEsol and relaxed in r²SCAN, with rVV10 where that is named. The hybrids HSE06 and DD-RSH-CAM, in our DFT code, start mainly from those and from each other's, and r²SCAN's levels are set against HSE06's band edges, so the three aren't independent. Spin–orbit coupling is left out. Where an element has several sites, members may be on different ones. A value that isn't settled is left out, and the members' own records have further doubts. On 104 measured levels r²SCAN was 14% of the gap off on average, which passed our mark. It missed on 3d metals on a site and in Ge. On 105 measured levels HSE06 was 13% of the gap off on average, which passed our mark. It missed on 3d metals on a site, on interstitials and in Ge. On 98 measured levels DD-RSH-CAM was 16% of the gap off on average, which passed our mark. It missed on 3d metals on a site, on interstitials, in Ge, on single acceptors, on interstitial hydrogen and on 3d metals. The tests of the method as it's run here weren't blind: the calculation, and our rules for which values count, were refined after results on those cases had been seen, though nothing was fitted to them. In earlier blind tests against measurement, all three passed our mark on hydrogen and missed it on single donors, and r²SCAN passed it on 3d metals and missed it on single acceptors. A level in the gap is never negative, so the tally of signs says nothing here."], "members": [{"member": "GeSi3 (P-4m2)", "r²SCAN": 0.52, "HSE06": 0.53, "DD-RSH-CAM": 0.39}, {"member": "GeSi (F-43m)", "r²SCAN": 0.92, "HSE06": 1.0, "DD-RSH-CAM": 0.82}, {"member": "Si (Fd-3m)", "r²SCAN": 0.72, "HSE06": 0.8, "DD-RSH-CAM": 0.73}, {"member": "SiC (F-43m)", "note": "A hydrogen-like model gives it in HSE06. It rests on a trapped carrier's orbital in r²SCAN.", "r²SCAN": 0.17, "HSE06": 0.04, "DD-RSH-CAM": 0.08}, {"member": "SiC (P6_3mc)", "r²SCAN": 0.88, "HSE06": 1.04, "DD-RSH-CAM": 1.12}, {"member": "Si2CN4 (Aea2)", "r²SCAN": 3.0, "HSE06": 3.13, "DD-RSH-CAM": 4.06}, {"member": "Si3N4 (P6_3/m)", "r²SCAN": 3.03, "HSE06": 3.21, "DD-RSH-CAM": 3.79}, {"member": "ZrSiO4 (I4_1/amd)", "r²SCAN": 1.63, "HSE06": 1.7, "DD-RSH-CAM": 2.38}, {"member": "Si3N4 (P31c)", "r²SCAN": 3.04, "HSE06": 3.27, "DD-RSH-CAM": 3.87}, {"member": "Si2ON2 (Cmc2_1)", "r²SCAN": 3.3, "HSE06": 3.47, "DD-RSH-CAM": 4.16}, {"member": "HfSiO4 (I4_1/amd)", "r²SCAN": 2.4, "HSE06": 2.43, "DD-RSH-CAM": 3.17}, {"member": "SiO2 (P3_221)", "r²SCAN": 2.94, "HSE06": 3.11, "DD-RSH-CAM": 4.47}], "agreement": {"margin": 0.05, "all methods": {"on_each_member's_sign": {"agree": 11, "disagree": 0, "too_close_to_tell": 1}, "on_each_pair's_order": {"agree": 58, "disagree": 6, "too_close_to_tell": 2}}, "HSE06 against r²SCAN": {"on_each_member's_sign": {"agree": 11, "disagree": 0, "too_close_to_tell": 1}, "on_each_pair's_order": {"agree": 61, "disagree": 0, "too_close_to_tell": 5}, "mean_difference": 0.0983, "mean_absolute_difference_as_percent_of_the_mean_size": 6.4, "mean_absolute_difference_in_changes_between_members_as_percent_of_their_mean_size": 8.0}, "DD-RSH-CAM against r²SCAN": {"on_each_member's_sign": {"agree": 12, "disagree": 0}, "on_each_pair's_order": {"agree": 58, "disagree": 4, "too_close_to_tell": 4}, "mean_difference": 0.541, "mean_absolute_difference_as_percent_of_the_mean_size": 31.6, "mean_absolute_difference_in_changes_between_members_as_percent_of_their_mean_size": 45.3}}}, {"quantity": "the acceptor level, at which it turns negative, in eV above the valence-band top", "methods_and_checks": ["Each member is one guest atom in a supercell at one k-point, corrected for the cell's size, and usually by a larger cell in r²SCAN, which in narrow gaps has four. With VASP its structures were searched for in PBEsol and relaxed in r²SCAN, with rVV10 where that is named. The hybrids HSE06 and DD-RSH-CAM, in our DFT code, start mainly from those and from each other's, and r²SCAN's levels are set against HSE06's band edges, so the three aren't independent. Spin–orbit coupling is left out. Where an element has several sites, members may be on different ones. A value that isn't settled is left out, and the members' own records have further doubts. On 104 measured levels r²SCAN was 14% of the gap off on average, which passed our mark. It missed on 3d metals on a site and in Ge. On 105 measured levels HSE06 was 13% of the gap off on average, which passed our mark. It missed on 3d metals on a site, on interstitials and in Ge. On 98 measured levels DD-RSH-CAM was 16% of the gap off on average, which passed our mark. It missed on 3d metals on a site, on interstitials, in Ge, on single acceptors, on interstitial hydrogen and on 3d metals. The tests of the method as it's run here weren't blind: the calculation, and our rules for which values count, were refined after results on those cases had been seen, though nothing was fitted to them. In earlier blind tests against measurement, all three passed our mark on hydrogen and missed it on single donors, and r²SCAN passed it on 3d metals and missed it on single acceptors. A level in the gap is never negative, so the tally of signs says nothing here."], "members": [{"member": "GeSi3 (P-4m2)", "r²SCAN": 0.57, "HSE06": 0.56, "DD-RSH-CAM": 0.5}, {"member": "GeSi (F-43m)", "r²SCAN": 0.44, "HSE06": 0.44, "DD-RSH-CAM": 0.38}, {"member": "Si (Fd-3m)", "r²SCAN": 0.71, "HSE06": 0.68, "DD-RSH-CAM": 0.64}, {"member": "SiC (F-43m)", "note": "None is counted, though there may be one, in each method."}, {"member": "SiC (P6_3mc)", "r²SCAN": 2.89, "HSE06": 2.78, "DD-RSH-CAM": 2.9}, {"member": "Si2CN4 (Aea2)", "r²SCAN": 4.12, "HSE06": 4.04, "DD-RSH-CAM": 4.83}, {"member": "Si3N4 (P6_3/m)", "r²SCAN": 4.05, "HSE06": 3.91, "DD-RSH-CAM": 4.5}, {"member": "ZrSiO4 (I4_1/amd)", "r²SCAN": 5.62, "HSE06": 5.59, "DD-RSH-CAM": 6.44}, {"member": "Si3N4 (P31c)", "r²SCAN": 4.11, "HSE06": 3.97, "DD-RSH-CAM": 4.56}, {"member": "Si2ON2 (Cmc2_1)", "r²SCAN": 4.82, "HSE06": 4.68, "DD-RSH-CAM": 5.57}, {"member": "HfSiO4 (I4_1/amd)", "r²SCAN": 5.75, "HSE06": 5.79, "DD-RSH-CAM": 6.71}, {"member": "SiO2 (P3_221)", "note": "It is (0/−2) in HSE06 and DD-RSH-CAM.", "r²SCAN": 6.79, "HSE06": 6.83, "DD-RSH-CAM": 9.11}], "agreement": {"margin": 0.05, "all methods": {"on_each_member's_sign": {"agree": 11, "disagree": 0}, "on_each_pair's_order": {"agree": 54, "disagree": 0, "too_close_to_tell": 1}}, "HSE06 against r²SCAN": {"on_each_member's_sign": {"agree": 11, "disagree": 0}, "on_each_pair's_order": {"agree": 54, "disagree": 0, "too_close_to_tell": 1}, "mean_difference": -0.0545, "mean_absolute_difference_as_percent_of_the_mean_size": 1.9, "mean_absolute_difference_in_changes_between_members_as_percent_of_their_mean_size": 3.2}, "DD-RSH-CAM against r²SCAN": {"on_each_member's_sign": {"agree": 11, "disagree": 0}, "on_each_pair's_order": {"agree": 54, "disagree": 0, "too_close_to_tell": 1}, "mean_difference": 0.57, "mean_absolute_difference_as_percent_of_the_mean_size": 16.7, "mean_absolute_difference_in_changes_between_members_as_percent_of_their_mean_size": 28.8}}}, {"quantity": "formation energy from the elements at 0 K, with the Fermi level in mid-gap, in eV", "methods_and_checks": ["The guest comes from its element at 0 K, and any atom that it replaces returns to its own, so no compound limits their chemical potentials. The Fermi level is in the middle of HSE06's gap, and each method has its own lowest charge there. The elements have r²SCAN's structures and magnetic orders in each method, but for weak moments and moves worth under 0.05 eV, and any change that r²SCAN found in a larger supercell is added in each. Unless it's noted otherwise, the r²SCAN and rev-vdW-DF2 values are VASP's, shifted by our DFT code's difference from it on single points in r²SCAN. The HSE06 value comes from the same code and supercells as its levels, with no dispersion forces. The rev-vdW-DF2 value comes from single points in VASP on r²SCAN's structures and spins, at each charge within 0.5 eV of the lowest in r²SCAN. HSE06's and rev-vdW-DF2's formation energies haven't been checked against measurements."], "members": [{"member": "GeSi3 (P-4m2)", "note": "The charge in mid-gap is 0 in r²SCAN, 0 in HSE06, +1 in rev-vdW-DF2. HSE06's value rests on elemental Nb, and a hybrid is poorly suited to a metal with partly filled d bands.", "r²SCAN": 2.94, "HSE06": 3.05, "rev-vdW-DF2": 2.88}, {"member": "GeSi (F-43m)", "note": "The charge in mid-gap is −1 in r²SCAN, −1 in HSE06, 0 in rev-vdW-DF2. HSE06's value rests on elemental Nb, and a hybrid is poorly suited to a metal with partly filled d bands.", "r²SCAN": 2.77, "HSE06": 2.91, "rev-vdW-DF2": 3.14}, {"member": "Si (Fd-3m)", "note": "The charge in mid-gap is 0 in r²SCAN, 0 in HSE06, +1 in rev-vdW-DF2. HSE06's value rests on elemental Nb, and a hybrid is poorly suited to a metal with partly filled d bands.", "r²SCAN": 3.13, "HSE06": 3.23, "rev-vdW-DF2": 3.32}, {"member": "SiC (F-43m)", "note": "HSE06's value rests on elemental Nb, and a hybrid is poorly suited to a metal with partly filled d bands.", "r²SCAN": 2.2, "HSE06": 2.35, "rev-vdW-DF2": 2.45}, {"member": "SiC (P6_3mc)", "note": "HSE06's value rests on elemental Nb, and a hybrid is poorly suited to a metal with partly filled d bands.", "r²SCAN": 2.58, "HSE06": 2.73, "rev-vdW-DF2": 2.86}, {"member": "Si2CN4 (Aea2)", "note": "HSE06's value rests on elemental Nb, and a hybrid is poorly suited to a metal with partly filled d bands.", "r²SCAN": 2.35, "HSE06": 2.3, "rev-vdW-DF2": 2.48}, {"member": "Si3N4 (P6_3/m)", "note": "HSE06's value rests on elemental Nb, and a hybrid is poorly suited to a metal with partly filled d bands.", "r²SCAN": 2.81, "HSE06": 2.69, "rev-vdW-DF2": 3.05}, {"member": "ZrSiO4 (I4_1/amd)", "note": "HSE06's value rests on elemental Nb, and a hybrid is poorly suited to a metal with partly filled d bands.", "r²SCAN": 2.0, "HSE06": 1.89, "rev-vdW-DF2": 2.08}, {"member": "Si3N4 (P31c)", "note": "The charge in mid-gap is +1 in r²SCAN, 0 in HSE06, +1 in rev-vdW-DF2. HSE06's value rests on elemental Nb, and a hybrid is poorly suited to a metal with partly filled d bands.", "r²SCAN": 2.74, "HSE06": 2.62, "rev-vdW-DF2": 2.96}, {"member": "Si2ON2 (Cmc2_1)", "note": "The charge in mid-gap is +1 in r²SCAN, 0 in HSE06, +1 in rev-vdW-DF2. HSE06's value rests on elemental Nb, and a hybrid is poorly suited to a metal with partly filled d bands.", "r²SCAN": 2.92, "HSE06": 2.83, "rev-vdW-DF2": 2.96}, {"member": "HfSiO4 (I4_1/amd)", "note": "HSE06's value rests on elemental Nb, and a hybrid is poorly suited to a metal with partly filled d bands.", "r²SCAN": 2.52, "HSE06": 2.48, "rev-vdW-DF2": 2.65}, {"member": "SiO2 (P3_221)", "note": "HSE06's value rests on elemental Nb, and a hybrid is poorly suited to a metal with partly filled d bands.", "r²SCAN": 1.74, "HSE06": 1.84, "rev-vdW-DF2": 1.56}], "agreement": {"margin": 0.1, "all methods": {"on_each_member's_sign": {"agree": 12, "disagree": 0}, "on_each_pair's_order": {"agree": 49, "disagree": 4, "too_close_to_tell": 13}}, "HSE06 against r²SCAN": {"on_each_member's_sign": {"agree": 12, "disagree": 0}, "on_each_pair's_order": {"agree": 55, "disagree": 1, "too_close_to_tell": 10}, "mean_difference": 0.0183, "mean_absolute_difference_as_percent_of_the_mean_size": 4.2, "mean_absolute_difference_in_changes_between_members_as_percent_of_their_mean_size": 27.3}, "rev-vdW-DF2 against r²SCAN": {"on_each_member's_sign": {"agree": 12, "disagree": 0}, "on_each_pair's_order": {"agree": 51, "disagree": 3, "too_close_to_tell": 12}, "mean_difference": 0.141, "mean_absolute_difference_as_percent_of_the_mean_size": 7.1, "mean_absolute_difference_in_changes_between_members_as_percent_of_their_mean_size": 36.6}}}]}